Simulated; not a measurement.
{"formula": "SrMg2S3", "space_group": "P-3m1", "property": "point defect", "of": {"defect": "Ho on Sr's site"}, "method": {"name": "r²SCAN supercell at one k-point, searched from several starting structures in PBEsol, corrected for its size, and set against HSE06's band edges, with the 4f electrons of Ho held in the core, as many as Ho³⁺ has", "program": "VASP 6.6.1, with our DFT code for the band edges and the permittivity, and pydefect 0.10.1 for the correction", "known_error": "This sort of defect wasn't checked systematically, but donors' levels deeper than 0.1 eV were 0.4 eV from measured ones on average, and anion vacancies' 0.6 eV; any level at which the 4f shell of Ho gains or loses an electron is missing, and so is any charge that needs one; formation energies were 0.5 eV off for Schottky and Frenkel pairs, nearly all in halides, and a like calculation of neutral oxygen vacancies was 0.8 eV off."}, "notes": ["Charges from +1 to −1 were calculated, in a supercell of 54 atoms whose images lie 11.6 Å apart. There, at one mean-value k-point, away from Γ, VASP relaxed ten defect structures with PBEsol, and then, with r²SCAN, the best at each charge that the defect held. A relaxation stops, often at its first step in the second functional, once it is predicted to gain under 4 meV more in the first or 8 meV in the second, and that gain is counted. One that runs out of steps may have up to 50 meV left. The size correction (after Kumagai and Oba) uses a static permittivity of 13.7 to 15.2 by axis.", "The 4f electrons of Ho are held in the core, so any band edge, level or trapping that they would bring is left out.", "The remaining notes are on the crystal's structure and ground state.", "The gap in r²SCAN is typically 20 to 30% too narrow, by our tests."], "caution": "Some of these results are doubtful; see the notes after them.", "values": {"host_band_gap_eV": 3.54, "stable_charges": [1, 0], "further_charges_may_be_stable": true, "transition_levels": [{"charges": "+1/0", "above_valence_band_eV": 3.04, "below_conduction_band_eV": 0.49, "kind": "electron localised at the defect"}], "formation_energy_with_fermi_level_at_valence_band_top_eV": {"+1": -2.8, "0": 0.25, "-1": 4.19}, "formation_energy_with_fermi_level_in_mid_gap_eV": -1.03, "growth_for_these_energies": {"favours_the_defect": "most", "chemical_potentials_from_elements_at_0_K_eV": {"Ho": -1.2, "Sr": -1.57}, "in_equilibrium_with": ["the phases into which the crystal would decompose, in its place", "elemental Mg", "solid MgS from the Materials Project", "solid SrS from the Materials Project", "solid Ho₇S₈ (structure by analogy)"]}, "unpaired_electrons_outside_4f_shells": {"+1": 0, "0": 1}, "capture_of_a_carrier": {"charge_before": 0, "captures": "hole", "zero_phonon_line_eV": 3.04, "relaxation_energy_eV": 0.35, "mean_phonon_energy_meV": 32, "huang_rhys_factor": 11.0, "classical_barrier_to_nonradiative_capture_eV": 5.11, "emission_peak_if_radiative_eV": 2.69, "emission_width_at_300_K_eV": 0.34}}, "structure": {"cell": {"a": 3.875, "c": 9.542}, "sites": [["Sr", "1a", 0, 0, 0], ["Mg", "2d", "1/3", "2/3", 0.3461], ["S", "1b", 0, 0, 0.5], ["S", "2d", "1/3", "2/3", 0.8029]], "relaxed_in": "r²SCAN", "starting_structure": "a calculated one from the Open Quantum Materials Database"}, "ground_state": {"method": "r²SCAN", "program": "our DFT code", "energy_above_hull_meV_per_atom": 76, "magnetic_order": "none"}, "notes_on_the_results": {"notes": ["Aligned by the mean electrostatic potential, HSE06's valence-band top lies 0.43 eV below r²SCAN's, and its conduction-band bottom 0.12 eV above r²SCAN's, whose gap is 2.99 eV with the supercell's settings. Unless it is said below, a deep level stays put while those edges move, so its depth changes by that edge's shift.", "At the level (+1/0) the electron is localised on a single Ho (one with 6 S neighbours). Its energy is taken from the orbital that it fills, in the distorted cell with that orbital empty, since r²SCAN would spread it out, and moves with the conduction-band bottom from r²SCAN to HSE06. It isn't known whether the defect can turn negative, since no starting structure put a second electron into the first one's distortion.", "At a charge of +1, it has 6 S at 2.75 Å, where Sr had 6 S at 2.92 Å. At a charge of 0 the defect has the localised electron. 60% of its orbital is on one Ho, with 15% in all on two Sr nearby. The Ho's 6 bonds to S, of 2.75 Å, lengthen by between 0.01 and 0.05 Å.", "These energies put the crystal 76 meV per atom above its competing phases of other formulas, so it is taken as level with them, which narrows the chemical potentials' range or fixes them.", "At a charge of 0 the defect can capture a hole from the valence-band top, which frees 3.04 eV. The atoms then move, by 1.3 amu^½ Å in mass-weighted distance, and give 0.35 eV to phonons, so the emission peaks at 2.69 eV. Of that relaxation, 0.24 eV is the correction for the cell's size, mostly for the ions' polarisation beyond it. The motion and its forces are only those within the cell. By the forces that set off that motion, the phonons' mean energy is 32 meV, and so the Huang–Rhys factor is 11. That makes the band 0.25 eV wide at half its height in the cold, and 0.34 eV at 300 K. The two states' parabolas cross 5.1 eV up, which is the classical barrier to capture without light. Any error in HSE06's gap passes into these energies. Stiff modes rule the phonons' mean energy, so the Huang–Rhys factor is a lower bound. This isn't the light of a transition within Ho's own d or f shells, which wasn't calculated. In our tests in GaN, this method's emission peaks were 0.15 to 0.9 eV too low.", "With the Fermi level less than 2.80 eV above the valence-band top its energy is below zero, so it would form until it had pushed the Fermi level back. No growth is in equilibrium with so unstable a crystal. Its own atoms' chemical potentials are on average 0.08 eV higher than those that are used, and one element's may be many times that, which would shift the formation energies, but not the levels.", "Only the nearest neighbours are listed, so longer bonds may be left out. HSE06 often makes so wide a gap too narrow, by a few tenths of an eV or, in the widest, by over 2 eV, so levels may lie further from one edge or both than is given, and one just inside the true gap may be missed. The edges' error also passes into the formation energies of charged states, and of those with a shallow or localised carrier."]}, "run_times": {"this_property": ["Our DFT code, r²SCAN single point (6 atoms, 72 k-points): 7 s on 4 vCPUs (Intel Xeon).", "Our DFT code, HSE06 single point with band energies (6 atoms, 50 k-points, bands at 2 k-points): 9 s on 16 vCPUs (AMD EPYC).", "Our DFT code, r²SCAN single point with band energies (6 atoms, 144 k-points, bands at 4 k-points): 8 s on 4 vCPUs (Intel Xeon).", "Our DFT code, r²SCAN DFPT Γ-point phonons, permittivity and Born charges with their ground state (6 atoms, 72 k-points, further k-points of its own for the field's response): 21 s on 4 vCPUs (Intel Xeon).", "pydefect, finite-size charge corrections, 15 runs: 2 to 4 s each on 4 vCPUs (AMD EPYC), summing to 43 s.", "Its runs, timed or not, include those on the perfect crystal, and any on an element, but not those behind its hull of competing phases."]}}